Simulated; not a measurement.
{"formula": "Fe3Co", "space_group": "Cmmm", "property": "Bader charges", "method": {"name": "r²SCAN, with Bader's analysis of the density", "program": "our DFT code", "known_error": "In our tests on over 100 crystals, our DFT code's and VASP's mean charges of an element differed by 0.01 e in the median, and by about 0.3 e at most, in perchlorates, where our DFT code's match a calculation with all the electrons."}, "notes": ["Sites are numbered by element in the order of the structure's list, and are given only where an element's atoms differ by 0.05 e or more.", "A Bader charge is not an oxidation state: in a salt it's usually smaller, and in an alloy it also counts how the atoms share the space.", "Our own script averages the atoms' charges, and gives any maximum of the density on a bond between two like atoms of a non-metal or metalloid to those atoms.", "Electrons between the atoms, as in an electride, count as an atom's unless the density has a maximum there.", "The remaining notes are on the crystal's structure and ground state.", "r²SCAN puts the magnetic metals Cr, Fe and Co too low in energy beside many of their compounds, so one that has been made can seem unstable, most of all where that element is among its competing phases.", "r²SCAN can give a metal moments that are too large, or that the real one lacks, and can choose the wrong order."], "structure": {"cell": {"a": 5.706, "b": 11.34, "c": 2.835}, "sites": [["Fe", "4e", 0.25, 0.25, 0], ["Fe", "4g", 0.2448, 0, 0], ["Fe", "4j", 0, 0.3758, 0.5], ["Co", "4j", 0, 0.1258, 0.5]], "relaxed_in": "r²SCAN", "starting_structure": "a calculated one from the Alexandria database"}, "values": {"mean_charges_e": {"Fe": 0.09, "Co": -0.26}, "charges_of_unlike_sites_e": {"Fe1": 0.13, "Fe2": 0.13, "Fe3": -0.01}, "mean_basin_volumes_Å3": {"Fe": 11.3, "Co": 11.9}}, "ground_state": {"method": "r²SCAN", "program": "our DFT code", "energy_above_hull_meV_per_atom": 4, "magnetic_order": "ferromagnetic"}, "run_times": {"this_property": ["Our DFT code, r²SCAN single point with Bader charges (8 atoms, 864 k-points, spin-polarised): 50 s on 16 vCPUs (Intel Xeon)."]}}